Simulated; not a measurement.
{"series": "Knocking Mo, kicked with any ligands of its own, off a monolayer of MoS₂, along the normal, after a modification (S replaced by O)", "what_changes": "the coverage, and with it the site", "about": "These values are gathered from the members' own records, and the series may have further members that aren't given here. A pair of members is compared in the methods that have both. The methods disagree on it if two put it in opposite orders, each by more than any stated margin, and it's otherwise too close to tell if one is within that margin. Signs are counted likewise. A percentage is null where the mean size is within the margin. Agreement between methods doesn't show that they're right.", "quantities": [{"quantity": "the least kick that takes it off, in eV", "methods_and_checks": [{"for": ["none: Mo from atom 29, with 6 bonds to S"], "about": "Molecular dynamics in r²SCAN in VASP, on few k-points, with each threshold found to within 3%. Where surfaces are compared, each has one site, chosen for its few bonds to the host, and beside a foreign atom if any is. It needn't be the easiest site. A group's atoms all get the same velocity, and the threshold for a recoil of just one of them could be quite different. A sample was searched again in other functionals. Three thresholds in r²SCAN were checked against electron-beam damage. A threshold's largest part is the energy to free an atom, which was checked by 24 elements' cohesive energies, without zero-point or spin–orbit terms. In r²SCAN those are a mean of 0.36 eV (6%) off, and the differences between elements 0.51 eV (25%), of which 94% have the right sign. Those differences miss the mark of 20% that was set beforehand. The three thresholds meet theirs, which counts as a pass for a compound's bare sheet, though only one of them is such a sheet."}, {"for": ["1 in the cell, or 0.7 per nm²: Mo from atom 19, with 6 bonds to O and S", "4 in the cell, or 2.9 per nm²: Mo from atom 29, with 6 bonds to O and S", "12 in the cell, or 8.6 per nm²: Mo from atom 16, with 6 bonds to O and S"], "about": "Molecular dynamics in r²SCAN in VASP, on few k-points, with each threshold found to within 3%. Where surfaces are compared, each has one site, chosen for its few bonds to the host, and beside a foreign atom if any is. It needn't be the easiest site. A group's atoms all get the same velocity, and the threshold for a recoil of just one of them could be quite different. A sample was searched again in other functionals. Three thresholds in r²SCAN were checked against electron-beam damage. A threshold's largest part is the energy to free an atom, which was checked by 24 elements' cohesive energies, without zero-point or spin–orbit terms. In r²SCAN those are a mean of 0.36 eV (6%) off, and the differences between elements 0.51 eV (25%), of which 94% have the right sign. The three thresholds meet the marks that were set beforehand, and those differences miss theirs, of 20%. Neither check has a surface of this sort, so it's unchecked."}], "members": [{"member": "none: Mo from atom 29, with 6 bonds to S", "note": "It probably has to squeeze past another atom.", "r²SCAN": 20.4}, {"member": "1 in the cell, or 0.7 per nm²: Mo from atom 19, with 6 bonds to O and S", "note": "It probably has to squeeze past another atom.", "r²SCAN": 21.8}, {"member": "4 in the cell, or 2.9 per nm²: Mo from atom 29, with 6 bonds to O and S", "note": "It probably has to squeeze past another atom.", "r²SCAN": 19.3}, {"member": "12 in the cell, or 8.6 per nm²: Mo from atom 16, with 6 bonds to O and S", "note": "MoO leaves. It probably has to squeeze past another atom.", "r²SCAN": 15.5}]}, {"quantity": "the frozen removal energy, in eV", "methods_and_checks": ["In VASP, on few k-points. The energy to take the kicked atoms far away with every atom frozen, theirs and the slab's, as single points on the r²SCAN structure. The slab and the free atoms are each neutral, and each the lowest that a few starting spins led to. The other methods start from r²SCAN's electronic states, and only rVV10 has long-range dispersion. Nothing relaxes, so it's more than a desorption energy. It can't be measured."], "members": [{"member": "none: Mo from atom 29, with 6 bonds to S", "r²SCAN": 13.7, "r²SCAN+rVV10": 14.03, "PBEsol": 15.32, "RPBE": 13.22, "HSE06": 13.87}, {"member": "1 in the cell, or 0.7 per nm²: Mo from atom 19, with 6 bonds to O and S", "r²SCAN": 13.77, "r²SCAN+rVV10": 14.1, "PBEsol": 15.27, "RPBE": 13.09, "HSE06": 13.95}, {"member": "4 in the cell, or 2.9 per nm²: Mo from atom 29, with 6 bonds to O and S", "r²SCAN": 13.93, "r²SCAN+rVV10": 14.26, "PBEsol": 15.38, "RPBE": 13.14, "HSE06": 14.1}, {"member": "12 in the cell, or 8.6 per nm²: Mo from atom 16, with 6 bonds to O and S", "r²SCAN": 13.45, "r²SCAN+rVV10": 13.77, "PBEsol": 14.75, "RPBE": 12.52, "HSE06": 13.77}], "agreement": {"margin": 0.1, "all methods": {"on_each_member's_sign": {"agree": 4, "disagree": 0}, "on_each_pair's_order": {"agree": 2, "disagree": 0, "too_close_to_tell": 4}}, "r²SCAN+rVV10 against r²SCAN": {"on_each_member's_sign": {"agree": 4, "disagree": 0}, "on_each_pair's_order": {"agree": 5, "disagree": 0, "too_close_to_tell": 1}, "mean_difference": 0.328, "mean_absolute_difference_as_percent_of_the_mean_size": 2.4, "mean_absolute_difference_in_changes_between_members_as_percent_of_their_mean_size": 2.0}, "PBEsol against r²SCAN": {"on_each_member's_sign": {"agree": 4, "disagree": 0}, "on_each_pair's_order": {"agree": 4, "disagree": 0, "too_close_to_tell": 2}, "mean_difference": 1.47, "mean_absolute_difference_as_percent_of_the_mean_size": 10.7, "mean_absolute_difference_in_changes_between_members_as_percent_of_their_mean_size": 66.9}, "RPBE against r²SCAN": {"on_each_member's_sign": {"agree": 4, "disagree": 0}, "on_each_pair's_order": {"agree": 3, "disagree": 0, "too_close_to_tell": 3}, "mean_difference": -0.72, "mean_absolute_difference_as_percent_of_the_mean_size": 5.3, "mean_absolute_difference_in_changes_between_members_as_percent_of_their_mean_size": 96.7}, "HSE06 against r²SCAN": {"on_each_member's_sign": {"agree": 4, "disagree": 0}, "on_each_pair's_order": {"agree": 4, "disagree": 0, "too_close_to_tell": 2}, "mean_difference": 0.21, "mean_absolute_difference_as_percent_of_the_mean_size": 1.5, "mean_absolute_difference_in_changes_between_members_as_percent_of_their_mean_size": 30.5}}}]}